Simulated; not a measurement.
{"material": "amorphous SiO₂/largely crystalline HfO₂ with an oxide layer of 50% Yb and 50% Zr, at 3.6×10¹⁴ cations/cm²", "family": "thinner and thicker dipole layers between amorphous silica and largely crystalline hafnia", "design": {"dopant": "Zr", "codopant": "Yb", "share": 50, "cations": 4}, "added_cations_1e14_per_cm2": {"Yb": 1.81, "Zr": 1.81}, "method": "Learned potentials made this structure. NEP89 quenched the two films, and PET-MAD relaxed them, and then, with every mass set to 25 u, melted the middle of the stack at 5000 K, held it at 3200 K for 4.5 ps, cooled it to 1400 K in 9 ps and then to 100 K, and relaxed it. r²SCAN in VASP at 420 eV (PAW, Γ point, dipole correction) then relaxed it for up to 12 steps, towards 0.12 eV/Å. Atoms tagged 0 stayed where the potentials put them, and those tagged 2 moved as one body. A threshold shift is the vacuum step of a blank, which is the same stack with a layer of HfO₂, less this stack's. The learned potential is poor for open 4f shells, so it melted Lu in place of Yb, and only the DFT relaxation tells the two apart. There Yb is trivalent, with its 4f electrons held in the core, so their levels are left out of the gap. Our DFT code has no PAW file of Eu, Gd or Yb with 4f in the core, so VASP calculated these cells. The undoped ones are our DFT code's. The blank's layer has as many cations as this one. What HSE06 adds to the blank is taken from a blank with eight. No cell was tested for whether bonds still join the silica to the hafnia.", "check_against_measurements": "At this dose the method failed its check. With La, Al and Y, mean shifts from the blank were 0.165 V off, where predicting no shift gives 0.166, though the three came out in the measured order. From the stack with no layer, which wasn't the check's zero, they were 0.05 V off. The measured values were interpolated or scaled from other doses, and the other elements and quantities are unchecked at this one. No measured shift was compared for Yb. No measured shift was compared for Zr.", "limits": "There is no silicon channel, gate metal or fixed charge, and the layer was put at the interface by hand. The potentials have no explicit long-range electrostatics. PET-MAD's energies favour large dipoles more than r²SCAN's do, so it probably exaggerates differences between layers. The slab's free faces can set its gap. The melt's height is fixed by an assumed volume for each oxide, which the added thickness mostly repeats.", "note": "This is one small glass. Its step scatters from glass to glass by 0.6 to 1.2 V, depending on the layer, so only the mean of many is a prediction. A state's shares are of its weight inside VASP's PAW spheres, and another division would give other shares.", "zero_of_the_shifts": "The blank only adds HfO₂ to HfO₂, which should shift nothing, yet its vacuum step lies 0.21 ± 0.05 V from that of the stack with no layer, for an unknown cause. So the zero of these shifts is unsure by about that much, and those from the blank were mostly more negative than the measured ones. This layer's mean shift is negative from the blank and positive from the stack with no layer, so the calculation doesn't show which way it moves a threshold.", "threshold_shift_of_all_cells_V": {"mean": -0.121, "standard_error": 0.069, "cells": 128, "mean_from_the_stack_with_no_layer": 0.092}, "r2SCAN": {"vacuum_step_hafnia_less_silica_eV": -1.667, "slab_gap_eV": 4.24, "highest_filled_state_shares": {"O": 0.95, "Si": 0.0, "Hf": 0.02, "Zr": 0.03, "Yb": 0.01}, "lowest_empty_state_shares": {"O": 0.14, "Si": 0.0, "Hf": 0.86, "Zr": 0.0, "Yb": 0.0}, "threshold_shift_V": -0.65, "largest_force_left_eV_per_angstrom": 0.17, "dopants": {"Yb": {"effective_coordination_number": 4.94, "oxygen_bond_angstrom": 2.208, "share_of_its_oxygens_on_Si": 0.22, "share_of_its_oxygens_on_Hf": 0.67}, "Zr": {"effective_coordination_number": 4.87, "oxygen_bond_angstrom": 2.057, "share_of_its_oxygens_on_Si": 0.5, "share_of_its_oxygens_on_Hf": 0.4}}, "Si_O_Si_bridges": 45, "oxygens_on_one_Si": 6, "O_O_bonds": 0}, "structure_from_the_learned_potentials": {"cell_angstrom": [10.5, 10.5, 28.0], "elements": "O O Si O Si O O O O O Si Si O O O O O O O Si O O Si O O O O O Si O O O O Si O Si O Si O O Si O O O Si O O O Si O Si Si Si Si Si O O O O O O O O O Si Si Si Si O Si O Si Hf O O O Hf Hf O O O O O O Hf Hf O O O O O O O O O O O O O O O Hf Hf O O Hf Hf O O Hf Hf O O O Hf O O Hf Hf Hf O Hf O O O O O Hf O O Hf Hf O Hf O O O O Hf Hf O O Hf Hf O O Zr O Yb Yb O O O O Zr", "tags": "00010011011110000011101100110101000001010110010010111111110011111000000011221221212122212111122122222211211112222122112211212112221121111212111211111111111", "positions_angstrom": [[3.497, 2.172, 6.304], [4.709, 10.22, 8.631], [0.591, 2.062, 8.666], [7.429, 2.566, 9.306], [2.102, 1.363, 6.314], [1.678, 7.81, 5.206], [0.75, 2.087, 10.253], [3.389, 3.703, 11.418], [9.574, 1.588, 8.322], [8.776, 0.672, 10.578], [7.078, 4.061, 9.76], [9.608, 5.263, 11.425], [5.882, 4.103, 10.822], [1.025, 2.388, 5.649], [9.637, 4.157, 6.397], [4.038, 8.484, 5.858], [7.383, 0.137, 8.273], [5.687, 0.768, 6.464], [5.306, 7.981, 10.601], [4.576, 4.796, 11.487], [10.055, 6.519, 10.539], [10.448, 8.305, 8.939], [4.578, 1.026, 9.606], [8.388, 4.616, 10.555], [1.365, 6.654, 7.587], [8.922, 6.267, 8.018], [7.832, 7.646, 9.841], [2.46, 7.939, 9.838], [2.509, 8.99, 5.964], [9.697, 0.016, 13.063], [2.26, 10.498, 5.439], [3.283, 1.238, 10.562], [4.19, 7.248, 8.235], [8.236, 1.189, 9.141], [9.948, 6.637, 5.671], [6.011, 10.142, 7.605], [7.526, 5.428, 5.977], [3.992, 7.327, 9.83], [5.747, 3.474, 6.379], [7.222, 9.454, 11.522], [4.978, 2.168, 6.918], [9.252, 5.68, 12.944], [0.46, 4.373, 11.52], [4.911, 2.234, 8.562], [9.001, 5.64, 6.526], [7.251, 7.144, 12.475], [5.216, 6.1, 6.339], [1.629, 1.094, 7.863], [0.482, 2.787, 11.674], [0.963, 3.523, 8.026], [8.425, 6.905, 13.638], [9.295, 7.199, 9.29], [6.236, 0.094, 12.028], [3.212, 2.198, 11.89], [6.873, 7.958, 11.108], [3.928, 5.889, 10.502], [4.966, 5.294, 12.949], [1.689, 2.151, 12.592], [6.573, 4.87, 8.432], [2.074, 9.091, 7.517], [7.282, 1.258, 12.644], [5.723, 0.876, 10.72], [9.554, 2.457, 12.322], [5.374, 10.206, 13.282], [8.846, 1.014, 12.165], [6.244, 4.941, 6.825], [4.938, 7.596, 6.867], [1.471, 7.997, 8.512], [6.199, 8.6, 7.139], [1.042, 6.544, 5.988], [1.518, 5.007, 5.704], [0.704, 3.779, 6.424], [9.875, 3.752, 18.712], [9.435, 2.056, 17.75], [6.22, 6.448, 20.979], [9.72, 3.925, 20.789], [6.008, 4.006, 18.611], [7.97, 5.333, 21.271], [7.966, 9.212, 22.725], [1.095, 2.615, 18.858], [6.22, 3.924, 20.787], [8.0, 4.824, 18.992], [2.72, 6.448, 20.98], [4.065, 1.895, 13.193], [4.469, 5.334, 21.271], [0.968, 0.085, 21.257], [7.973, 6.773, 22.791], [9.744, 10.032, 16.886], [9.719, 1.205, 20.971], [4.608, 7.045, 15.2], [4.436, 0.642, 15.525], [0.835, 10.275, 19.056], [2.682, 2.192, 16.885], [4.467, 9.213, 22.728], [4.47, 6.772, 22.794], [5.595, 3.404, 14.979], [6.217, 9.176, 20.775], [4.468, 3.959, 22.74], [9.72, 6.451, 20.969], [4.467, 1.517, 22.785], [9.72, 9.179, 20.773], [6.22, 7.923, 22.361], [2.738, 3.847, 18.524], [4.383, 2.675, 18.757], [2.72, 9.174, 20.774], [8.173, 6.112, 17.123], [7.885, 0.815, 17.23], [2.39, 4.979, 16.973], [0.544, 1.169, 15.471], [0.968, 5.333, 21.27], [9.72, 7.921, 22.356], [0.97, 3.959, 22.742], [0.969, 1.517, 22.787], [4.441, 7.886, 18.446], [2.72, 7.922, 22.362], [2.719, 1.2, 20.969], [9.827, 4.92, 17.068], [4.482, 1.067, 17.566], [9.72, 2.667, 22.369], [6.219, 2.666, 22.367], [0.959, 5.111, 19.149], [9.698, 8.833, 18.576], [7.968, 3.959, 22.743], [8.052, 10.206, 19.073], [2.718, 3.924, 20.786], [7.74, 7.641, 18.416], [2.766, 10.257, 17.25], [4.468, 0.084, 21.255], [0.965, 6.772, 22.791], [6.219, 1.2, 20.973], [10.392, 9.797, 14.752], [0.901, 1.121, 17.489], [7.969, 1.517, 22.789], [2.679, 8.814, 18.656], [0.939, 7.722, 18.993], [6.508, 2.2, 17.696], [6.334, 5.202, 16.981], [0.968, 9.212, 22.727], [1.019, 6.344, 17.433], [7.969, 0.087, 21.256], [4.414, 5.101, 19.168], [4.467, 10.357, 19.195], [6.106, 8.843, 18.737], [2.719, 2.666, 22.365], [9.364, 8.089, 14.174], [7.626, 0.965, 15.308], [5.631, 5.472, 14.85], [9.791, 7.428, 17.014], [3.577, 8.815, 15.51], [2.527, 1.377, 14.745], [7.64, 6.271, 14.973], [1.883, 9.685, 14.456], [6.118, 10.084, 17.207], [2.231, 7.811, 16.808], [5.922, 1.55, 14.438]]}, "structure_after_r2SCAN": {"cell_angstrom": [10.5, 10.5, 28.0], "elements": "O O Si O Si O O O O O Si Si O O O O O O O Si O O Si O O O O O Si O O O O Si O Si O Si O O Si O O O Si O O O Si O Si Si Si Si Si O O O O O O O O O Si Si Si Si O Si O Si Hf O O O Hf Hf O O O O O O Hf Hf O O O O O O O O O O O O O O O Hf Hf O O Hf Hf O O Hf Hf O O O Hf O O Hf Hf Hf O Hf O O O O O Hf O O Hf Hf O Hf O O O O Hf Hf O O Hf Hf O O Zr O Yb Yb O O O O Zr", "tags": "00010011011110000011101100110101000001010110010010111111110011111000000011221221212122212111122122222211211112222122112211212112221121111212111211111111111", "positions_angstrom": [[3.497, 2.172, 6.304], [4.709, 10.22, 8.631], [0.591, 2.062, 8.666], [7.418, 2.557, 9.282], [2.102, 1.363, 6.314], [1.678, 7.81, 5.206], [0.674, 2.12, 10.255], [3.315, 3.503, 11.4], [9.574, 1.588, 8.322], [8.693, 0.655, 10.59], [7.024, 4.029, 9.749], [9.486, 5.258, 11.459], [5.804, 4.033, 10.782], [1.025, 2.388, 5.649], [9.637, 4.157, 6.397], [4.038, 8.484, 5.858], [7.383, 0.137, 8.273], [5.687, 0.768, 6.464], [5.212, 7.87, 10.588], [4.448, 4.652, 11.4], [9.957, 6.542, 10.614], [10.448, 8.305, 8.939], [4.516, 1.02, 9.588], [8.313, 4.603, 10.55], [1.365, 6.654, 7.587], [8.922, 6.267, 8.018], [7.783, 7.627, 9.807], [2.429, 7.893, 9.843], [2.509, 8.99, 5.964], [9.46, -0.128, 13.026], [2.26, 10.498, 5.439], [3.166, 1.111, 10.5], [4.19, 7.248, 8.235], [8.236, 1.189, 9.141], [9.948, 6.637, 5.671], [6.011, 10.142, 7.605], [7.526, 5.428, 5.977], [3.925, 7.224, 9.813], [5.747, 3.474, 6.379], [7.118, 9.386, 11.462], [4.978, 2.168, 6.918], [9.031, 5.554, 12.989], [0.326, 4.351, 11.579], [4.911, 2.234, 8.562], [9.001, 5.64, 6.526], [7.024, 6.996, 12.393], [5.216, 6.1, 6.339], [1.629, 1.094, 7.863], [0.318, 2.762, 11.681], [0.963, 3.523, 8.026], [8.035, 6.665, 13.651], [9.273, 7.207, 9.297], [6.132, 0.024, 11.971], [3.026, 2.012, 11.873], [6.775, 7.884, 11.052], [3.812, 5.742, 10.399], [4.758, 5.162, 12.876], [1.492, 2.052, 12.575], [6.573, 4.87, 8.432], [2.074, 9.091, 7.517], [7.122, 1.169, 12.683], [5.638, 0.903, 10.724], [9.408, 2.398, 12.352], [5.204, 10.028, 13.138], [8.676, 0.964, 12.183], [6.244, 4.941, 6.825], [4.938, 7.596, 6.867], [1.471, 7.997, 8.512], [6.199, 8.6, 7.139], [1.042, 6.544, 5.988], [1.518, 5.007, 5.704], [0.704, 3.779, 6.424], [9.299, 3.256, 18.634], [8.845, 1.554, 17.748], [5.622, 5.885, 20.883], [9.122, 3.362, 20.693], [5.442, 3.505, 18.522], [7.372, 4.77, 21.175], [7.368, 8.649, 22.629], [0.526, 2.131, 18.775], [5.622, 3.36, 20.691], [7.423, 4.304, 18.929], [2.122, 5.884, 20.884], [3.743, 1.564, 13.209], [3.871, 4.77, 21.175], [0.37, -0.478, 21.161], [7.375, 6.21, 22.695], [9.266, 9.596, 16.854], [9.121, 0.641, 20.875], [4.076, 6.639, 15.201], [3.931, 0.234, 15.471], [0.273, 9.754, 19.002], [2.189, 1.742, 16.873], [3.869, 8.65, 22.633], [3.872, 6.209, 22.698], [5.19, 3.054, 14.868], [5.619, 8.613, 20.679], [3.87, 3.396, 22.644], [9.122, 5.887, 20.873], [3.869, 0.954, 22.69], [9.122, 8.616, 20.677], [5.622, 7.359, 22.265], [2.182, 3.335, 18.436], [3.847, 2.169, 18.72], [2.122, 8.61, 20.679], [7.624, 5.638, 17.077], [7.334, 0.315, 17.202], [1.814, 4.498, 16.912], [0.068, 0.872, 15.473], [0.37, 4.77, 21.174], [9.122, 7.358, 22.26], [0.372, 3.396, 22.646], [0.371, 0.953, 22.692], [3.826, 7.416, 18.29], [2.122, 7.359, 22.266], [2.12, 0.637, 20.873], [9.255, 4.434, 17.008], [3.932, 0.578, 17.528], [9.121, 2.103, 22.273], [5.621, 2.103, 22.271], [0.378, 4.597, 19.068], [9.137, 8.336, 18.504], [7.37, 3.396, 22.647], [7.475, 9.679, 18.995], [2.12, 3.36, 20.69], [7.14, 7.147, 18.342], [2.192, 9.803, 17.202], [3.87, -0.479, 21.159], [0.366, 6.209, 22.695], [5.621, 0.637, 20.877], [9.913, 9.557, 14.727], [0.368, 0.641, 17.459], [7.371, 0.954, 22.693], [2.07, 8.321, 18.579], [0.366, 7.207, 18.927], [5.924, 1.716, 17.535], [5.809, 4.743, 16.918], [0.37, 8.649, 22.632], [0.435, 5.842, 17.368], [7.371, -0.476, 21.16], [3.847, 4.581, 19.07], [3.886, 9.834, 19.12], [5.502, 8.325, 18.642], [2.121, 2.103, 22.269], [8.867, 7.896, 14.236], [7.222, 0.428, 15.282], [5.183, 5.111, 14.822], [9.213, 6.944, 16.988], [2.996, 8.378, 15.518], [2.064, 1.05, 14.694], [7.193, 5.947, 14.916], [1.396, 9.388, 14.443], [5.547, 9.606, 17.154], [1.59, 7.361, 16.72], [5.504, 1.145, 14.477]]}, "run_times": ["melt and quench of 2 cells with the learned potential PET-MAD, 64 runs (155 atoms): 2,494 to 3,785 s each on 4 vCPUs (AMD EPYC, Intel Xeon).", "r²SCAN relaxation in VASP, 128 runs (155 atoms): 905 to 5,719 s each on 16 vCPUs (AMD EPYC, Intel Xeon).", "HSE06 single point in VASP, 4 runs (155 atoms): 1,157 to 1,692 s each on 16 vCPUs (AMD EPYC, Intel Xeon)."]}